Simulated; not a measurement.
{"series": "Zr in place of Al at the grain boundaries of CuAl2 (θ phase)", "what_changes": "the boundary", "about": "These values are gathered from the members' own records, and the series may have further members that aren't given here. A pair of members is compared in the methods that have both. The methods disagree on it if two put it in opposite orders, each by more than any stated margin, and it's otherwise too close to tell if one is within that margin. Signs are counted likewise. A percentage is null where the mean size is within the margin. Agreement between methods doesn't show that they're right.", "quantities": [{"quantity": "segregation energy, in eV: the guest's lowest form at the boundary less its lowest in the bulk, so negative where it's bound", "methods_and_checks": ["r²SCAN relaxations, from a learned potential's search, with the other methods as single points on those structures, scaled to their own lattices. They're at 0 K, with one guest in a small periodic cell. A guest is kept to its named sort of site, in the bulk too, though it may prefer another. In our tests on 6 cases in conducting compounds, twice the area moved the lowest segregation energy by 0.03 eV on average (3% of the mean size, and at most 0.05 eV), and the change in the work of separation by 0.02 eV on average (2% of the mean size, and at most 0.03 eV). Harder searches on other potentials found a form over 0.05 eV lower, in the bulk or at the boundary, in 1 of 20 random cases, and on the faces in 1 of 20. The wider cells were of NiAl, RuAl and TiN, the searches were in those, ZrN and TaN, and neither had a silicide or an antisite. Too few measurements could be compared to pass or fail our segregation energies in conducting compounds. Against the only one, a loosely measured free energy in NiAl, r²SCAN bound the guest too strongly, by 438% of the measured size."], "members": [{"member": "(101)[010] symmetric tilt boundary", "r²SCAN": -0.22, "PBEsol": -0.21, "RPBE": -0.19}, {"member": "(112)[1-10] symmetric tilt boundary", "r²SCAN": -0.3, "PBEsol": -0.39, "RPBE": -0.3}, {"member": "Σ5 (310)[001] symmetric tilt boundary", "r²SCAN": -0.62, "PBEsol": -0.62, "RPBE": -0.5}, {"member": "(211) twin boundary", "r²SCAN": -0.39, "PBEsol": -0.47, "RPBE": -0.4}], "agreement": {"margin": 0.05, "all methods": {"on_each_member's_sign": {"agree": 4, "disagree": 0}, "on_each_pair's_order": {"agree": 6, "disagree": 0}}, "PBEsol against r²SCAN": {"on_each_member's_sign": {"agree": 4, "disagree": 0}, "on_each_pair's_order": {"agree": 6, "disagree": 0}, "mean_difference": -0.04, "mean_absolute_difference_as_percent_of_the_mean_size": 11.8, "mean_absolute_difference_in_changes_between_members_as_percent_of_their_mean_size": 29.5}, "RPBE against r²SCAN": {"on_each_member's_sign": {"agree": 4, "disagree": 0}, "on_each_pair's_order": {"agree": 6, "disagree": 0}, "mean_difference": 0.035, "mean_absolute_difference_as_percent_of_the_mean_size": 10.5, "mean_absolute_difference_in_changes_between_members_as_percent_of_their_mean_size": 32.6}}}, {"quantity": "change in the ideal work of separation, in eV for each guest, when the boundary is parted into two free faces, with the guest in its lowest form on or just under either face", "methods_and_checks": ["r²SCAN relaxations, from a learned potential's search, with the other methods as single points on those structures, scaled to their own lattices. They're at 0 K, with one guest in a small periodic cell. A guest is kept to its named sort of site, in the bulk too, though it may prefer another. In our tests on 6 cases in conducting compounds, twice the area moved the lowest segregation energy by 0.03 eV on average (3% of the mean size, and at most 0.05 eV), and the change in the work of separation by 0.02 eV on average (2% of the mean size, and at most 0.03 eV). Harder searches on other potentials found a form over 0.05 eV lower, in the bulk or at the boundary, in 1 of 20 random cases, and on the faces in 1 of 20. The wider cells were of NiAl, RuAl and TiN, the searches were in those, ZrN and TaN, and neither had a silicide or an antisite. Too few measurements could be compared to pass or fail our changes to cohesion in conducting compounds. r²SCAN had the right sign for 0 of 2 guests that mechanical tests find to strengthen NiAl's boundaries, or for 2 of 2 with the guest left where the cut finds it. No other compound was checked."], "members": [{"member": "(101)[010] symmetric tilt boundary", "r²SCAN": 0.19, "PBEsol": 0.21, "RPBE": 0.31}, {"member": "(112)[1-10] symmetric tilt boundary", "note": "So its faces are metastable, and the value of a guest that disturbs them is unsure by up to about 0.7 eV.", "r²SCAN": 0.15, "PBEsol": 0.3, "RPBE": 0.18}, {"member": "Σ5 (310)[001] symmetric tilt boundary", "r²SCAN": 0.14, "PBEsol": 0.3, "RPBE": 0.24}, {"member": "(211) twin boundary", "r²SCAN": 0.31, "PBEsol": 0.41, "RPBE": 0.32}], "agreement": {"margin": 0.05, "all methods": {"on_each_member's_sign": {"agree": 4, "disagree": 0}, "on_each_pair's_order": {"agree": 2, "disagree": 2, "too_close_to_tell": 2}}, "PBEsol against r²SCAN": {"on_each_member's_sign": {"agree": 4, "disagree": 0}, "on_each_pair's_order": {"agree": 3, "disagree": 0, "too_close_to_tell": 3}, "mean_difference": 0.107, "mean_absolute_difference_as_percent_of_the_mean_size": 54.4, "mean_absolute_difference_in_changes_between_members_as_percent_of_their_mean_size": 85.5}, "RPBE against r²SCAN": {"on_each_member's_sign": {"agree": 4, "disagree": 0}, "on_each_pair's_order": {"agree": 2, "disagree": 0, "too_close_to_tell": 4}, "mean_difference": 0.065, "mean_absolute_difference_as_percent_of_the_mean_size": 32.9, "mean_absolute_difference_in_changes_between_members_as_percent_of_their_mean_size": 72.7}}}]}